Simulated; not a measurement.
{"film": "amorphous In–Ga–Zn oxide (In:Ga:Zn = 2:3:1)", "defect": "an oxygen vacancy", "method": "Plane-wave PAW DFT in VASP 6.6.1, with the potentials In_d, Ga_d_GW, Zn, O and H, at 450 eV, in a periodic amorphous cell of about 72 metal atoms, made self-consistent at the one k-point (¼, ¼, ¼). Each run begins with a rough one in PBEsol, which in a charged cell gives a BRMIX warning, as it starts from neutral atoms. Every run is a single point at a structure that r²SCAN relaxed in our DFT code, in a cell that a learned potential had quenched. A defect's structure is a minimum from a search about one site. It needn't be the lowest there, nor its charge the stable one. The cell has one defect for about 100 O, and a uniform background cancels any charge. Its O are matched to the perfect film's by the least movement, which also names any vacant site, and a distance from the defect is from the nearest of that site and its H. r²SCAN and LAK are meta-GGAs, and HSE06 is a screened hybrid. A shift is a core electron's binding energy, as XPS sees it, less its element's mean in the perfect cell. An initial-state shift has no hole, and is that of the depth of r²SCAN's 1s level, for the metals too. A shift with the hole comes from the cost in total energy of taking an electron from one atom's O 1s, In 3d, Ga 2p or Zn 2p shell and out of the cell, while the valence electrons relax, without spin, and the atoms and the other core electrons are held. That cost less the 1s level's depth is set against its mean over eight O, or two atoms of that metal, drawn at random from the perfect cell, and the difference is added to the initial-state shift. A defect's cell is aligned with the perfect one on the levels of the half of the atoms that lie furthest from the defect. The atoms described are any hydroxyl's O, the nearest metal to any H on metal and, where electrons are trapped, the nearby metal or pair of metals whose spheres gain most s electrons in r²SCAN. Beside an H, those must also match the metals that hold the electrons in our DFT code. If that leaves no O or no metal, the most changed one is added, which is that within 4 Å whose 1s level the defect moves most, up or down. In, Ga and Zn count as bonded to O within 2.65, 2.35 and 2.5 Å, and to H within 2.45, 2.2 and 2.25, and H to O within 1.3.", "film's_making": "The film is modelled by 8 cubic, periodic and stoichiometric cells of 174 atoms, with no surface and no hydrogen of their own. A learned potential cooled each from a melt, at 10 K/ps from 1,900 to 700 K, at no pressure. r²SCAN relaxed the cells to zero pressure, though a cube keeps a shear stress of about 1 GPa, and aged them: it put a vacancy (neutral, and +2) or a proton at each O, or a hydride beside each metal atom, relaxed, undid that and relaxed again, and kept any form that was over 0.04 eV lower with no O–O or metal–metal bond. A wider search can still find lower ones. A sputtered or ALD film isn't made so, and its structure may differ.", "known_errors": "An initial-state shift can have the wrong sign beside a defect: in our first 450 or so defects, r²SCAN's hole added 0.4 to 1.0 eV at a hydroxyl, and took 0.3 to 1.0 eV from a metal with trapped electrons, 0.2 ± 0.1 from a hydride's metal and 0.1 ± 0.2 from an O beside a vacancy. Beside a charged defect that was alone, with no free carriers, the shifts would be roughly 0.2 eV higher for each positive charge and lower for each negative one, which can be 100% of them, and that isn't added. The few drawn atoms leave the zero of the shifts with a hole unsure by about 0.04 eV, or 8% of a shift of 0.5 eV. In five defects' cells, a cutoff of 600 eV or four k-points moved r²SCAN's shifts by at most 0.01 eV, or 2% of their mean size. Between gases, such shifts were within about 5% of those of PySCF with all electrons, though each metal had only two or three gases. No larger cell was tried, and no second code has repeated a film.", "lab_check": "Against hydroxyls' measured O 1s shifts in eight crystalline hydroxides and oxyhydroxides, r²SCAN's were 14% (0.16 eV) off on average, mostly too small, which passes our bar of 25%. LAK's and HSE06's were 12% off. In amorphous InGaZnO₄, ZnGa₂O₄ and ZnAl₂O₄, seven separations of O 1s from a metal's line, less the same in that metal's own oxide, were 92% (0.23 eV) off in r²SCAN, which misses that bar, though the sources themselves scatter by 0.1 to 0.3 eV. The shifts of metal–metal bonds in GaSe and InSe had the right sign and were 33% too small, but are too few for a test. No shift at a vacancy or a hydride was checked.", "series": "XPS shifts: oxygen vacancies in amorphous In–Ga–Zn oxide (In:Ga:Zn = 2:3:1)", "cell": {"name": "cell 8, site 137", "atoms_with_no_defect": "In24 Ga36 Zn12 O102", "side_Å": 12.92, "film's_density_g/cm³": 5.81}, "charge": "+2", "metals_about_the_vacant_site_in_the_perfect_film": "In2Ga2", "atoms_within_4_Å_of_the_defect_or_described_below,_by_their_numbers_in_this_cell,_xyz_in_Å": "the vacant site: 0.00 0.00 0.00; O 133: -0.10 -0.45 -1.65; Ga 26: -1.82 0.01 -1.05; In 9: -0.31 -1.97 1.17; Ga 38: 0.96 1.88 1.07; O 166: 0.83 2.12 -0.80; O 99: 0.12 -0.38 2.49; O 112: -2.27 -0.97 0.53; In 19: 1.64 0.69 -2.05; O 123: -0.74 2.15 1.67; O 104: 2.39 0.76 1.36; O 108: -2.03 1.83 -1.28; O 170: 2.92 -0.49 -0.96; O 125: 1.81 -2.17 1.55; O 150: -0.63 -3.12 -0.54; Ga 33: 1.97 -0.58 2.55; In 22: -0.46 -2.31 -2.55; Ga 48: -0.61 3.13 -1.40; O 148: -2.56 -1.41 -2.07; In 1: -1.41 0.89 3.25", "atoms": [{"line": "O 1s of atom 112", "is": "the most changed O within 4 Å", "neighbours_(and_how_many_O_each_metal_has)": "Ga at 1.92 Å (4 O), Ga at 1.99 Å (5 O), In at 2.29 Å (5 O), In at 2.49 Å (5 O)", "from_the_defect_Å": 2.53, "in_the_perfect_film": "Ga at 1.94 Å (5 O), Ga at 2.06 Å (5 O), In at 2.23 Å (5 O), In at 2.37 Å (6 O)", "moved_from_there_Å": 0.19, "initial-state_shift_in_r²SCAN_eV": 1.02, "of_which_the_change_from_the_perfect_film_eV": 0.72, "shift_with_the_hole_eV": {"r²SCAN": 0.71, "LAK": 0.75, "HSE06": 0.74}}, {"line": "In 3d of atom 9", "is": "the most changed metal within 4 Å", "neighbours": "O at 2.08, 2.09, 2.11, 2.16 and 2.29 Å; nearest metal Ga at 3.00 Å", "from_the_defect_Å": 2.31, "in_the_perfect_film": "O at 2.13, 2.13, 2.16, 2.18, 2.19 and 2.37 Å; nearest metal Ga at 2.96 Å", "moved_from_there_Å": 0.22, "initial-state_shift_in_r²SCAN_eV": 0.44, "of_which_the_change_from_the_perfect_film_eV": 0.68, "shift_with_the_hole_eV": {"r²SCAN": 0.46, "LAK": 0.5, "HSE06": 0.49}}], "other_atoms_within_4_Å": {"columns": "the atom (and its neighbours), its distance from the defect in Å, its initial-state shift in r²SCAN, and the change in that from the perfect film, in eV", "rows": ["O 133 (In2Ga) 1.71 0.47 0.44", "Ga 26 (4 O, was 5 O) 2.10 0.87 0.47", "Ga 38 (4 O, was 5 O) 2.37 0.12 0.36", "O 166 (InGa2) 2.41 0.31 0.27", "O 99 (In2Ga) 2.52 0.21 0.59", "In 19 (4 O, was 5 O) 2.71 0.45 0.33", "O 123 (InGa2) 2.82 -0.26 0.38", "O 104 (Ga3) 2.85 0.05 0.36", "O 108 (Ga3) 3.02 0.94 0.27", "O 170 (In2Ga) 3.11 -0.31 0.13", "O 125 (InGa2) 3.22 0.29 0.35", "O 150 (In2Ga) 3.23 0.54 0.23", "Ga 33 (4 O) 3.27 0.12 0.33", "In 22 (6 O) 3.47 0.63 -0.03", "Ga 48 (4 O, was 5 O) 3.49 0.49 0.15", "O 148 (In2Ga2) 3.58 0.70 0.24", "In 1 (5 O) 3.65 -0.18 0.14"]}, "initial-state_shifts_in_r²SCAN_of_the_cell's_101_O": {"mean_change_from_the_perfect_film_of_the_11_within_4_Å_eV": 0.36, "greatest_eV": {"here": 1.02, "at_the_same_sites_in_the_perfect_film": 0.98}, "number_over_+0.8_eV": {"here": 5, "at_the_same_sites_in_the_perfect_film": 3}}, "rough_addition_to_the_shifts_beside_the_defect_if_it_were_alone,_with_no_background_or_free_carriers,_as_a_point_charge_in_the_film's_calculated_static_permittivity_eV": 0.4, "mean_seconds_for_one_hole_on_16_vCPUs,_with_the_last_two_starting_from_r²SCAN's_orbitals": {"the start in PBEsol": 236, "r²SCAN": 386, "LAK": 426, "HSE06": 2384}, "run_times": ["r²SCAN ground state, with core levels and field gradients, in VASP, 2 runs (173 to 174 atoms): 685 to 748 s each on 16 vCPUs (Intel Xeon).", "single points with a core hole in r²SCAN, then LAK, then HSE06, in VASP, 2 runs (173 atoms): 2,726 to 4,144 s each on 16 vCPUs (AMD EPYC, Intel Xeon).", "LAK ground state, with core levels and field gradients, in VASP (173 atoms): 978 s on 16 vCPUs (AMD EPYC).", "HSE06 ground state, with core levels and field gradients, in VASP (173 atoms): 3,911 s on 16 vCPUs (AMD EPYC)."]}